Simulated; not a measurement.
{"formula": "ScNbZn4", "space_group": "F-43m", "property": "plasma frequency and Fermi velocity", "method": {"name": "r²SCAN", "program": "The DFT code and BoltzTraP2 26.3.1", "known_error": "In our tests on 28 metals, its plasma frequencies missed the measured ones by 13% in the median and were mostly too high, most of all in the magnets Fe and FeSn, at 1.7 and 2.6 times the measured."}, "notes": ["BoltzTraP2 interpolated the bands from 195 irreducible k-points. The sums over the Fermi surface are at 300 K, without spin–orbit coupling. The plasma frequency is Drude's, unscreened. All electrons are taken to have one mean free path λ, which isn't calculated. Correlations that make electrons heavier are left out.", "These are the figures of the magnetic order that is given, and can change much with that order.", "The remaining notes are on the crystal's structure and ground state.", "r²SCAN can give a metal moments that are too large, or that the real one lacks, and can choose the wrong order."], "structure": {"cell": {"a": 7.234}, "sites": [["Sc", "4a", 0, 0, 0], ["Nb", "4c", 0.25, 0.25, 0.25], ["Zn", "16e", 0.6243, 0.6243, 0.6243]], "relaxed_in": "r²SCAN", "starting_structure": "a calculated one from the Alexandria database"}, "values": {"plasma_frequency_eV": 3.35, "rms_fermi_velocity_1e5_m_per_s": 4.54, "resistivity_times_mean_free_path_1e-16_ohm_m2": 21.4, "spin_polarisation_of_current_percent": -28}, "ground_state": {"method": "r²SCAN", "program": "dft", "energy_above_hull_meV_per_atom": 56, "magnetic_order": "ferromagnetic"}, "notes_on_the_results": {"notes": ["The mean plasma frequency is 2.00 eV for the majority spin and 2.68 eV for the minority spin, which add in squares. In these sums the two spins have 0.17 and 0.16 states per eV and atom, with root-mean-square velocities of 3.78 and 5.25 × 10⁵ m/s. With one relaxation time, the current's spin polarisation is 28%, in favour of the minority spin."]}, "run_times": {"this_property": ["r²SCAN single point with band energies, 2 runs (6 atoms, 1,024 k-points, spin-polarised): 27 s (bands at 35 k-points) and 47 s (bands at 84 k-points) on 4 vCPUs (Intel Xeon).", "r²SCAN single point with band energies, 3 runs (6 atoms, 1,024 k-points, spin-polarised): from 9 s (bands at 195 k-points) to 21 s (bands at 320 k-points) on 16 vCPUs, summing to 49 s.", "BoltzTraP2, band interpolation and Boltzmann transport, 3 runs (6 atoms, 9 bands): from 7 s (84 irreducible k-points) to 8 s (195 irreducible k-points) on 4 vCPUs (AMD EPYC), summing to 23 s.", "Together these used 20 vCPU-minutes."]}}